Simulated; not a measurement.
{"formula": "V2MoCr", "space_group": "P4/mmm", "property": "orbital make-up of the electronic states", "method": {"name": "r²SCAN, with Löwdin's projections of the states", "program": "our DFT code", "known_error": "In our tests on 61 crystals, our DFT code and VASP agreed within 0.05 eV on a centre and 1 point on a share nine times in ten, but another choice of orbitals often changes a share by 10 to 60% of itself, and typically moves a centre by 0.1 eV, or by 0.3 for an early metal's d and 0.7 for a metal's p."}, "notes": ["Our DFT code projects the states on free atoms' orbitals, made orthogonal by Löwdin's method, and our own script averages over energy, so counts and shares are approximate.", "A shell's centre is the mean energy of the middle 80% of its filled states, over all its element's atoms, and its marks are the means around their 10% and 90% points. Its count includes its share of the bonds, so a formally empty shell has one too.", "Energies are from the Fermi level, and states are counted down to −17 eV. A shell may have gaps between its marks, so its centre is a mean and needn't be a level. Weight in a distant band can pull a mark far out, and the centre too.", "Densities of states are of both spins, and are converged to about 5%, except beside narrow peaks and in dips. Those at the Fermi level are averaged over about 0.1 eV, so beside a steep edge they take in its tail.", "The rest of the states lies in shells that aren't named, such as most elements' outer s, or in no orbital, as between the atoms. Most metals' empty p shells aren't projected on, so their neighbours' counts and shares take in part of that weight.", "The remaining notes are on the crystal's structure and ground state.", "r²SCAN puts the magnetic metals Cr, Fe and Co too low in energy beside many of their compounds, so one that has been made can seem unstable, most of all where that element is among its competing phases.", "r²SCAN can give a metal moments that are too large, or that the real one lacks, and can choose the wrong order."], "structure": {"cell": {"a": 3, "c": 6.043}, "sites": [["V", "2g", 0, 0, 0.2554], ["Mo", "1c", 0.5, 0.5, 0], ["Cr", "1d", 0.5, 0.5, 0.5]], "relaxed_in": "r²SCAN", "starting_structure": "a calculated one from the Alexandria database"}, "values": {"filled_shells": {"V 3d": {"electrons_per_atom": 3.9, "centre_eV": -1.61, "lower_mark_eV": -3.4, "upper_mark_eV": -0.4}, "Mo 4d": {"electrons_per_atom": 5.4, "centre_eV": -2.21, "lower_mark_eV": -3.8, "upper_mark_eV": -0.6}, "Cr 3d": {"electrons_per_atom": 5.2, "centre_eV": -1.66, "lower_mark_eV": -3.2, "upper_mark_eV": -0.5}}, "states_at_the_fermi_level_per_eV_per_atom": 0.73, "mean_states_per_eV_per_atom_in_ranges_from_the_fermi_level": {"−1.5 to 0 eV": 1.55, "−0.3 to 0 eV": 1.09, "0 to 0.3 eV": 0.57, "0 to 1.5 eV": 0.59}, "shares_at_the_fermi_level_percent": {"V 3d": 46, "Cr 3d": 19, "Mo 4d": 16, "the rest": 19}, "states_at_the_fermi_level_per_eV_per_atom_of_its_element": {"V 3d": 0.68, "Mo 4d": 0.47, "Cr 3d": 0.56}}, "ground_state": {"method": "r²SCAN", "program": "our DFT code", "energy_above_hull_meV_per_atom": 43, "magnetic_order": "antiferromagnetic"}, "notes_on_the_results": {"notes": ["Within 1.5 eV of the Fermi level the density of states, per eV and atom and averaged over about 0.1 eV, is highest (1.90) at −1.10 eV. It stays above half of that from −2.12 to −0.08 eV, which reaches beyond those 1.5 eV. Within 1.5 eV of the Fermi level it is lowest (0.37) at +0.75 eV."]}, "run_times": {"this_property": ["Our DFT code, r²SCAN single point with density of states (8 atoms, 432 k-points, 2,904-point k-mesh for the density of states, spin-polarised): 15 s on 16 vCPUs (AMD EPYC)."]}}